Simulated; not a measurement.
{"formula": "KLi4Cu3F12", "space_group": "Im-3", "property": "magnetic ground state among collinear orders", "method": {"name": "r²SCAN", "program": "dft", "known_error": "On oxides and halides that come out as metals without a U in our tests, it told rightly whether a magnet has a net moment or is an antiferromagnet in 25 of 44, and gave moments to 32 of 38 that have no magnetic order. Its competing phases and elements may have used any of our builds. Put on one zero, their energies agreed within 0.13 meV per atom in nine of ten, but about one magnetic run in fifty ended in another state."}, "notes": ["The moments are spins alone, and a site's is that within a sphere whose radius is about 0.4 of its atom's shortest bond.", "The polarisation is averaged over about 0.1 eV.", "Without a U, r²SCAN can turn an insulating oxide or halide with moments into a metal.", "r²SCAN can give a metal moments that are too large, or that the real one lacks, and can choose the wrong order."], "caution": "Some of these results are doubtful; see the notes after them.", "structure": {"cell": {"a": 7.452}, "sites": [["K", "2a", 0, 0, 0], ["Li", "8c", 0.25, 0.25, 0.25], ["Cu", "6b", 0, 0.5, 0.5], ["F", "24g", 0, 0.173, 0.3223]], "relaxed_in": "r²SCAN", "starting_structure": "a calculated one from the Alexandria database"}, "values": {"magnetic_order": "ferromagnetic", "kind_of_order_is_decided_in_this_method": false, "net_moment_μB_per_formula_unit": 2.0, "magnetisation_T": 0.11, "site_moments_μB": {"Cu": 0.52, "F": 0.04}, "spin_polarisation_at_fermi_level_percent": 100, "whole_band_gap_of_the_insulating_spin_eV": 2.24, "list_of_orders": [{"order": "spins opposed in 1/3 of the Cu–Cu pairs at 3.73 Å", "energy_meV_per_magnetic_atom": -0.1}, {"order": "spins opposed in all of the Cu–Cu pairs at 3.73 Å", "energy_meV_per_magnetic_atom": -0.1}, {"order": "parallel spins", "energy_meV_per_magnetic_atom": 0}, {"order": "spins opposed in 2/3 of the Cu–Cu pairs at 3.73 Å", "energy_meV_per_magnetic_atom": 0.0}]}, "ground_state": {"method": "r²SCAN", "program": "dft", "energy_above_hull_meV_per_atom": 28}, "notes_on_the_results": {"notes": ["By their coarse meshes of k-points, the list's energies can be several meV off.", "The magnetic order is undecided, since the lowest states are too close to rank with confidence. One of them has opposed spins and no net moment, and the values are for another.", "No state is clearly lower than this one, of those found from five collinear starts. The list's distances and energies, per Cu, are from rougher runs with fewer k-points, on the structure relaxed from parallel spins. With the full k-points, and relaxed only where that promised a gain, the best other state lies 0.1 meV per Cu lower. That is so slight that parallel spins are shown by convention. The list leaves out the state without moments, which lies at +292.", "The ground state's Fermi level lies less than 0.1 eV above a gap of about 0.5 eV, with 2 electrons between them for every 20 atoms, and less than 0.1 eV below a gap of about 1.7 eV, with 1 hole between them for every 20 atoms. A functional without exact exchange, or a high symmetry, can spread out a carrier that the real crystal traps. It is a half-metal, with its gap in the minority spin."]}}